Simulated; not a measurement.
{"formula": "C17H13AgClN3O4S", "space_group": "P-1", "property": "effective masses", "method": {"name": "r²SCAN+rVV10 without spin–orbit coupling or phonons, as the bare bands' conductivity masses, averaged over each edge's carriers at 300 K", "program": "The DFT code and BoltzTraP2 26.3.1", "known_error": "We have no test on bands as narrow as its holes', whose masses depend strongly on the functional, and whose real carriers often hop as small polarons, while in our tests the electrons' masses of 12 semiconductors were 8% off HSE06's."}, "notes": ["A carrier's mass is the harmonic mean over directions.", "The distance to the next band is the least at one k-point, among the states within 0.1 eV of the edge.", "A density-of-states mass gives the effective density of states at 300 K, and can lie under the conductivity mass where a band isn't parabolic.", "Values are capped at 50 mₑ. A heavier mass is only rough, and the interpolation's noise can make it far too light.", "Coordinates of k are in the reciprocal axes of the conventional cell.", "The remaining notes are on the crystal's structure and ground state.", "r²SCAN+rVV10 puts Cu's and Ag's filled d levels too high, so such a compound's gap is typically 0.6 to 1.1 eV too narrow, and can close."], "caution": "Some of these results are doubtful; see the notes after them.", "structure": {"cell": {"a": 7.366, "b": 10.607, "c": 11.256, "alpha": 77.07, "beta": 71.21, "gamma": 77.96}, "sites": [["Ag", "2i", 0.0922, 0.0518, 0.0767], ["C", "2i", 0.0909, 0.0588, 0.6372], ["C", "2i", 0.154, 0.8348, 0.6898], ["C", "2i", 0.1813, 0.4266, 0.1796], ["C", "2i", 0.2043, 0.0557, 0.5129], ["C", "2i", 0.2074, 0.3846, 0.0658], ["C", "2i", 0.2474, 0.7287, 0.0334], ["C", "2i", 0.2672, 0.8228, 0.5671], ["C", "2i", 0.2932, 0.171, 0.8], ["C", "2i", 0.2971, 0.9357, 0.4756], ["C", "2i", 0.3412, 0.4256, 0.2213], ["C", "2i", 0.3926, 0.3388, 0.9958], ["C", "2i", 0.4094, 0.0304, 0.2449], ["C", "2i", 0.4247, 0.1757, 0.68], ["C", "2i", 0.4261, 0.9292, 0.346], ["C", "2i", 0.4466, 0.6669, 0.9626], ["C", "2i", 0.4582, 0.9751, 0.8735], ["C", "2i", 0.4741, 0.6206, 0.8509], ["O", "2i", 0.1106, 0.7322, 0.9886], ["O", "2i", 0.221, 0.3874, 0.4707], ["O", "2i", 0.2354, 0.7776, 0.129], ["O", "2i", 0.4816, 0.5109, 0.643], ["N", "2i", 0.0679, 0.9506, 0.7254], ["N", "2i", 0.1941, 0.6199, 0.3701], ["N", "2i", 0.3084, 0.0715, 0.8954], ["H", "2i", 0.0175, 0.1498, 0.67], ["H", "2i", 0.05, 0.6136, 0.4097], ["H", "2i", 0.0826, 0.386, 0.0341], ["H", "2i", 0.1302, 0.7504, 0.7641], ["H", "2i", 0.1686, 0.2462, 0.8225], ["H", "2i", 0.2246, 0.682, 0.2831], ["H", "2i", 0.2232, 0.1478, 0.4484], ["H", "2i", 0.2947, 0.1132, 0.2564], ["H", "2i", 0.3289, 0.726, 0.5445], ["H", "2i", 0.3503, 0.6188, 0.8201], ["H", "2i", 0.403, 0.2579, 0.6066], ["H", "2i", 0.4144, 0.3061, 0.907], ["H", "2i", 0.4695, 0.9001, 0.9544], ["S", "2i", 0.3237, 0.4773, 0.3654], ["Cl", "2i", 0.0529, 0.5203, 0.7349]], "relaxed_in": "r²SCAN+rVV10", "starting_structure": "a measured one from the Crystallography Open Database"}, "values": {"electron_mass_mₑ": 1.4, "electron_masses_by_direction_mₑ": {"at 19° from the normal to the ab plane": 0.64, "at 17° from a": 1.9, "normal to the ac plane": "over 50"}, "electron_density_of_states_mass_mₑ": 2.3, "effective_density_of_conduction_states_at_300_K_per_cm3": 8.9e+19, "conduction_bottom_at": "zone-boundary point k = (0.5, 0.5, 0.5)", "distance_to_the_next_conduction_band_eV": 0.39, "hole_mass_mₑ": 18, "hole_masses_by_direction_mₑ": {"at 14° from the normal to the ab plane": 11, "at 8° from a": 18, "at 2° from the normal to the ac plane": "over 50"}, "hole_density_of_states_mass_mₑ": 11, "effective_density_of_valence_states_at_300_K_per_cm3": 9.3e+20, "valence_top_at": "near k = (0.33, 0.11, −0.33)", "distance_to_the_next_valence_band_eV": 0.1}, "ground_state": {"method": "r²SCAN+rVV10", "program": "dft", "energy_above_hull_meV_per_atom": 283, "magnetic_order": "none"}, "notes_on_the_results": {"notes": ["Electrons, whose edge lies at the zone-boundary point k = (0.5, 0.5, 0.5): 0.64 mₑ at 19° from the normal to the ab plane, 1.89 at 17° from a and 110 normal to the ac plane, with a harmonic mean of 1.44. Their density-of-states mass, with all bands and valleys, is 2.32 mₑ. At the edge's own wavevector, the next band lies 0.52 eV higher. Among the states within 0.1 eV of the edge, that vertical distance falls to about 0.39 eV.", "Holes, whose edge lies at a point near k = (0.33, 0.11, −0.33): 11.2 mₑ at 14° from the normal to the ab plane, 17.5 at 8° from a and 57 at 2° from the normal to the ac plane, with a harmonic mean of 18.3. Their density-of-states mass, with all bands and valleys, is 11.1 mₑ. At the edge's own wavevector, the next band lies 0.23 eV lower. Among the states within 0.1 eV of the edge, that vertical distance falls to about 0.10 eV.", "HSE06 puts the valence top at zone-boundary point k = (0, 0, 0.5), so the holes' masses may differ from these."]}, "run_times": {"this_property": ["r²SCAN+rVV10 single point with band energies, 6 runs (80 atoms, 12 k-points): from 11 s (bands at 1 k-point) to 1.7 min (bands at 320 k-points) on 16 vCPUs (AMD EPYC), summing to 6.7 min.", "BoltzTraP2, band interpolation and Boltzmann transport (80 atoms, 4 bands, 552 irreducible k-points): 4 s on 4 vCPUs (AMD EPYC).", "Together these used 1.8 vCPU-hours."]}}